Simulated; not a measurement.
{"formula": "Sc5Ni4Ag", "space_group": "P4/mmm", "property": "Bader charges", "method": {"name": "r²SCAN, with Bader's analysis of the density", "program": "our DFT code", "known_error": "In our tests on over 100 crystals, our DFT code's and VASP's mean charges of an element differed by 0.01 e in the median, and by about 0.3 e at most, in perchlorates, where our DFT code's match a calculation with all the electrons."}, "notes": ["Sites are numbered by element in the order of the structure's list, and are given only where an element's atoms differ by 0.05 e or more.", "A Bader charge is not an oxidation state: in a salt it's usually smaller, and in an alloy it also counts how the atoms share the space.", "Our own script averages the atoms' charges, and gives any maximum of the density on a bond between two like atoms of a non-metal or metalloid to those atoms.", "Electrons between the atoms, as in an electride, count as an atom's unless the density has a maximum there."], "values": {"mean_charges_e": {"Sc": 1.49, "Ni": -1.55, "Ag": -1.25}, "charges_of_unlike_sites_e": {"Ni1": -1.5, "Ni2": -1.59}, "mean_basin_volumes_Å3": {"Sc": 11.1, "Ni": 20.8, "Ag": 25.4}}, "structure": {"cell": {"a": 3.172, "c": 16.322}, "sites": [["Sc", "1a", 0, 0, 0], ["Sc", "2g", 0, 0, 0.1909], ["Sc", "2g", 0, 0, 0.3809], ["Ni", "2h", 0.5, 0.5, 0.0952], ["Ni", "2h", 0.5, 0.5, 0.2875], ["Ag", "1d", 0.5, 0.5, 0.5]], "relaxed_in": "r²SCAN", "starting_structure": "a calculated one from the Alexandria database"}, "ground_state": {"method": "r²SCAN", "program": "our DFT code", "energy_above_hull_meV_per_atom": 2, "magnetic_order": "none"}, "run_times": {"this_property": ["Our DFT code, r²SCAN single point with Bader charges (10 atoms, 512 k-points): 26 s on 4 vCPUs (AMD EPYC)."]}}